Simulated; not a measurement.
{"formula": "ZrFe4Ga8", "space_group": "I4/mmm", "property": "Bader charges", "method": {"name": "r²SCAN, with Bader's analysis of the density", "program": "our DFT code", "known_error": "In our tests on over 100 crystals, our DFT code's and VASP's mean charges of an element differed by 0.01 e in the median, and by about 0.3 e at most, in perchlorates, where our DFT code's match a calculation with all the electrons."}, "notes": ["Sites are numbered by element in the order of the structure's list, and are given only where an element's atoms differ by 0.05 e or more.", "A Bader charge is not an oxidation state: in a salt it's usually smaller, and in an alloy it also counts how the atoms share the space.", "Our own script averages the atoms' charges, and gives any maximum of the density on a bond between two like atoms of a non-metal or metalloid to those atoms.", "Electrons between the atoms, as in an electride, count as an atom's unless the density has a maximum there.", "The remaining notes are on the crystal's structure and ground state.", "r²SCAN puts the magnetic metals Cr, Fe and Co too low in energy beside many of their compounds, so one that has been made can seem unstable, most of all where that element is among its competing phases.", "r²SCAN can give a metal moments that are too large, or that the real one lacks, and can choose the wrong order."], "caution": "The crystal's structure or ground state is in some doubt; see the notes after the results.", "values": {"mean_charges_e": {"Zr": 1.48, "Fe": -0.12, "Ga": -0.13}, "charges_of_unlike_sites_e": {"Ga1": -0.11, "Ga2": -0.14}, "mean_basin_volumes_Å3": {"Zr": 15.4, "Fe": 12.6, "Ga": 15.0}}, "structure": {"cell": {"a": 8.588, "c": 5.048}, "sites": [["Zr", "2a", 0, 0, 0], ["Fe", "8f", 0.25, 0.25, 0.25], ["Ga", "8i", 0.3382, 0, 0], ["Ga", "8j", 0.2827, 0.5, 0]], "relaxed_in": "r²SCAN", "starting_structure": "a guess, made by putting other elements into another crystal's structure, and relaxing or resizing it with learned potentials"}, "ground_state": {"method": "r²SCAN", "program": "our DFT code", "energy_above_hull_meV_per_atom": 51, "magnetic_order": "antiferromagnetic", "kind_of_order_is_decided_in_this_method": false}, "notes_on_the_results": {"notes": ["The remaining notes are on the crystal's structure and ground state.", "The magnetic order is undecided, since the lowest states are too close to rank with confidence.", "In its magnetic order, a distortion strains the crystal by up to 0.7% and shifts atoms by up to 0.04 Å, which is averaged out in the structure that is given."]}, "run_times": {"this_property": ["Our DFT code, r²SCAN single point with Bader charges (26 atoms, 250 k-points, spin-polarised): 78 s on 16 vCPUs (AMD EPYC)."]}}